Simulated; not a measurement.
{"formula": "Na6Ni3MnSb2O12", "space_group": "P2", "property": "electric field gradients and quadrupole couplings", "method": {"name": "r²SCAN+U (U = 2.4 eV on Ni and 1.7 eV on Mn)", "program": "our DFT code", "known_error": "In our tests on 74 crystals, none a known magnet or with a U, 83 quadrupole couplings lay typically 10% from the measured ones, but small ones can be far off, and in four salts with nearly degenerate d orbitals Fe's Mössbauer splittings were mostly 1.6 to 3 times too large."}, "notes": ["The gradients are for atoms at rest. Vzz is the tensor's principal value of largest size. A coupling is the size of eQVzz/h, for the isotope's tabulated quadrupole moment Q (Stone, IAEA, INDC(NDS)-0833, 2021). A site's number counts its element's sites in the structure's order.", "Spin–orbit coupling is left out, which can move the gradients at and beside Sb. In our tests it moved some heavy elements' by next to nothing, and Bi's in Bi₂Se₃ by over half.", "The gradients are those of the magnetic state, whose order, uneven filling of the orbitals or slight distortion can give a site a gradient or an asymmetry that the structure's symmetry forbids. Where it makes a site's atoms differ, the largest is given. An NQR line leaves out the hyperfine field of that order, which would split it.", "The remaining notes are on the crystal's structure and ground state.", "In our tests on oxides, the gap in r²SCAN with a U missed measured ones by 0.5 eV on average, and was about as often too wide as too narrow.", "r²SCAN+U can choose the wrong magnetic order, or give one to a crystal that really has none."], "caution": "Some of these results are doubtful; see the notes after them.", "values": {"sites": {"Na1": {"Vzz_1e21_V_per_m2": -1.05, "asymmetry": 0.1, "isotope": "23Na", "quadrupole_coupling_size_MHz": 2.63, "highest_NQR_line_MHz": 1.32}, "Na2": {"Vzz_1e21_V_per_m2": -1.38, "asymmetry": 0.55, "isotope": "23Na", "quadrupole_coupling_size_MHz": 3.46, "highest_NQR_line_MHz": 1.82}, "Na3": {"Vzz_1e21_V_per_m2": -1.37, "asymmetry": 0.06, "isotope": "23Na", "quadrupole_coupling_size_MHz": 3.44, "highest_NQR_line_MHz": 1.72}, "Na4": {"Vzz_1e21_V_per_m2": -1.03, "asymmetry": 0.09, "isotope": "23Na", "quadrupole_coupling_size_MHz": 2.59, "highest_NQR_line_MHz": 1.3}, "Na5": {"Vzz_1e21_V_per_m2": -0.93, "asymmetry": 0.2, "isotope": "23Na", "quadrupole_coupling_size_MHz": 2.35, "highest_NQR_line_MHz": 1.18}, "Na6": {"Vzz_1e21_V_per_m2": -1.15, "asymmetry": 0.48, "isotope": "23Na", "quadrupole_coupling_size_MHz": 2.9, "highest_NQR_line_MHz": 1.51}, "Ni1": {"Vzz_1e21_V_per_m2": 0.37, "asymmetry": 0.54, "isotope": "61Ni", "quadrupole_coupling_size_MHz": 1.44, "highest_NQR_line_MHz": 0.755}, "Ni2": {"Vzz_1e21_V_per_m2": 0.162, "asymmetry": 0.81, "isotope": "61Ni", "quadrupole_coupling_size_MHz": 0.636, "highest_NQR_line_MHz": 0.352}, "Ni3": {"Vzz_1e21_V_per_m2": 0.31, "asymmetry": 0.95, "isotope": "61Ni", "quadrupole_coupling_size_MHz": 1.2, "highest_NQR_line_MHz": 0.687}, "Mn": {"Vzz_1e21_V_per_m2": 2.94, "asymmetry": 0.03, "isotope": "55Mn", "quadrupole_coupling_size_MHz": 23.5, "highest_NQR_line_MHz": 7.04}, "Sb1": {"Vzz_1e21_V_per_m2": 2.94, "asymmetry": 0.49, "Vzz_axis": "at 74° to its shortest bond (to O)", "isotope": "121Sb", "quadrupole_coupling_size_MHz": 38.7, "highest_NQR_line_MHz": 11.1}, "Sb2": {"Vzz_1e21_V_per_m2": 2.82, "asymmetry": 0.47, "Vzz_axis": "at 54° to its shortest bond (to O)", "isotope": "121Sb", "quadrupole_coupling_size_MHz": 37.1, "highest_NQR_line_MHz": 10.7}, "O1": {"Vzz_1e21_V_per_m2": 6.7, "asymmetry": 0.37, "isotope": "17O", "quadrupole_coupling_size_MHz": 4.15, "highest_NQR_line_MHz": 1.21}, "O2": {"Vzz_1e21_V_per_m2": 6.07, "asymmetry": 0.27, "isotope": "17O", "quadrupole_coupling_size_MHz": 3.76, "highest_NQR_line_MHz": 1.11}, "O3": {"Vzz_1e21_V_per_m2": 6.79, "asymmetry": 0.34, "isotope": "17O", "quadrupole_coupling_size_MHz": 4.2, "highest_NQR_line_MHz": 1.23}, "O4": {"Vzz_1e21_V_per_m2": 6.23, "asymmetry": 0.26, "isotope": "17O", "quadrupole_coupling_size_MHz": 3.85, "highest_NQR_line_MHz": 1.14}, "O5": {"Vzz_1e21_V_per_m2": 6.58, "asymmetry": 0.38, "isotope": "17O", "quadrupole_coupling_size_MHz": 4.07, "highest_NQR_line_MHz": 1.19}, "O6": {"Vzz_1e21_V_per_m2": 6.01, "asymmetry": 0.23, "isotope": "17O", "quadrupole_coupling_size_MHz": 3.72, "highest_NQR_line_MHz": 1.11}}}, "structure": {"cell": {"a": 5.354, "b": 9.271, "c": 5.627, "beta": 108.5}, "sites": [["Na", "1a", 0, 0, 0], ["Na", "1a", 0, 0.3206, 0], ["Na", "1a", 0, 0.649, 0], ["Na", "1c", 0.5, 0.1487, 0], ["Na", "1c", 0.5, 0.4955, 0], ["Na", "1c", 0.5, 0.8271, 0], ["Ni", "1b", 0, 0.1576, 0.5], ["Ni", "1b", 0, 0.4888, 0.5], ["Ni", "1d", 0.5, 0.9911, 0.5], ["Mn", "1d", 0.5, 0.6575, 0.5], ["Sb", "1b", 0, 0.8269, 0.5], ["Sb", "1d", 0.5, 0.3208, 0.5], ["O", "2e", 0.2186, 0.6672, 0.709], ["O", "2e", 0.2286, 0.9843, 0.7039], ["O", "2e", 0.2423, 0.8295, 0.2919], ["O", "2e", 0.2514, 0.3231, 0.7035], ["O", "2e", 0.2694, 0.4759, 0.2916], ["O", "2e", 0.2734, 0.1634, 0.296]], "relaxed_in": "r²SCAN+U (U = 2.4 eV on Ni and 1.7 eV on Mn)", "starting_structure": "a calculated one from the Materials Project"}, "ground_state": {"method": "r²SCAN+U", "program": "our DFT code", "energy_above_hull_meV_per_atom": 4, "magnetic_order": "ferrimagnetic", "kind_of_order_is_decided_in_this_method": false}, "notes_on_the_results": {"notes": ["By Löwdin's projections, Sb1's p orbital along the axis of Vzz holds 0.62 electrons, and the two across it 0.62 each on average; Sb2's p orbital along the axis of Vzz holds 0.62 electrons, and the two across it 0.62 each on average. These counts move charge from anions to cations, so they compare only between sites with like neighbours, and to about 0.03 electron. In our tests an imbalance of under 0.2 electron followed the gradient poorly.", "The gradient at Ni1, Ni2 and Ni3 is less sure than the known error says. In our repeats of gradients over 0.3 × 10²¹ V/m² that passed our other checks, our DFT code's and VASP's sizes differed by over a quarter at 17 of 48 sites of Ni and 12 of 44 of Ir, against 4% of all others.", "Where the asymmetry is near 1, Vzz's sign and axis say little.", "The remaining notes are on the crystal's structure and ground state.", "The magnetic order is undecided, since the lowest states are too close to rank with confidence."]}, "run_times": {"this_property": ["Our DFT code, r²SCAN+U single point with electric field gradients (24 atoms, 144 k-points, spin-polarised): 1.7 min on 16 vCPUs (Intel Xeon).", "Our DFT code, r²SCAN+U single point (24 atoms, 144 k-points, spin-polarised): 1.9 min on 16 vCPUs (Intel Xeon).", "Together these used 58 vCPU-minutes."]}}